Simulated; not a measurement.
{"formula": "LiFeBr4", "space_group": "I-4", "property": "effective masses", "method": {"name": "r²SCAN+U+rVV10 without spin–orbit coupling or phonons, as the bare bands' conductivity masses, averaged over each edge's carriers at 300 K", "program": "The DFT code and BoltzTraP2 26.3.1"}, "notes": ["A carrier's mass is the harmonic mean over directions.", "The distance to the next band is the least at one k-point, among the states within 0.1 eV of the edge.", "The masses are averaged over magnetic domains.", "The moments are held in their order, which a real crystal may have lost at 300 K. Another order, even of nearly the same energy, can halve or double a heavy mass.", "These masses can depend strongly on the U, and with the same U two codes differed by a quarter in one of our tests. Real carriers in such a crystal may hop as small polarons, which are left out.", "The remaining notes are on the crystal's structure and ground state.", "In our tests on five chlorides and bromides, the gap in r²SCAN with a U was up to 1.5 eV too narrow.", "r²SCAN+U+rVV10 can choose the wrong magnetic order, or give one to a crystal that really has none."], "caution": "Some of these results are doubtful; see the notes after them.", "values": {"electron_mass_mₑ": 28, "electron_masses_by_direction_mₑ": {"in the ab plane": 43, "along c": 17}, "electron_density_of_states_mass_mₑ": 15, "effective_density_of_conduction_states_at_300_K_per_cm3": 1.4e+21, "distance_to_the_next_conduction_band_of_its_spin_eV": 0.0, "hole_mass_mₑ": 3.1, "hole_masses_by_direction_mₑ": {"in the ab plane": 3.9, "along c": 2.2}, "hole_density_of_states_mass_mₑ": 3.3, "effective_density_of_valence_states_at_300_K_per_cm3": 1.5e+20, "distance_to_the_next_valence_band_of_its_spin_eV": 0.04}, "structure": {"cell": {"a": 5.712, "c": 10.882}, "sites": [["Li", "2a", 0, 0, 0], ["Fe", "2c", 0, 0.5, 0.25], ["Br", "8g", 0.2505, 0.2688, 0.1276]], "relaxed_in": "r²SCAN+U+rVV10 (U = 2.5 eV on Fe)", "starting_structure": "a calculated one from the Open Quantum Materials Database"}, "ground_state": {"method": "r²SCAN+U+rVV10", "program": "dft", "energy_above_hull_meV_per_atom": 32, "magnetic_order": "antiferromagnetic"}, "notes_on_the_results": {"notes": ["The magnetic cell is twice as large as the crystal's primitive cell. That folds the bands, so the next band can be the same one, brought from another wavevector.", "The remaining notes are on the crystal's structure and ground state.", "Another structure of this formula, one from the Materials Project in space group P2_1/c, lies 9 meV per atom below the crystal."], "on_the_method": {"known_error": "We have no test on magnets or on bands as narrow as its electrons' and holes', whose masses depend strongly on the functional and the U, and whose real carriers often hop as small polarons."}}, "run_times": {"this_property": ["r²SCAN+U+rVV10 single point with band energies, 5 runs (12 atoms, 128 k-points, spin-polarised): from 40 s to 1.8 min (both of those: bands at 320 k-points) on 16 vCPUs, summing to 5.3 min.", "BoltzTraP2, band interpolation and Boltzmann transport (12 atoms, 22 bands, 449 irreducible k-points): 10 s on 4 vCPUs (AMD EPYC).", "Together these used 85 vCPU-minutes."]}}